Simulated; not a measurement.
{"formula": "PdO2", "space_group": "Cmce", "property": "relaxed structure and formation energy", "method": {"name": "r²SCAN+rVV10", "program": "dft", "known_error": "On layered crystals in our tests, it missed measured formation enthalpies by 0.08 eV per atom and volumes by 1.9% on average. Its competing phases and elements may have used any of our builds. Put on one zero, their energies agreed within 0.13 meV per atom in nine of ten, but about one magnetic run in fifty ended in another state."}, "notes": ["A learned potential took the relaxation's first steps, and DFT finished it. No distortion of lower symmetry was looked for, except any that an order of spins or orbitals brings, so the crystal may be unstable against one.", "The hull is built from a list of measured and predicted phases of these elements, in the same method. Most of those were relaxed by a learned potential and then loosely by DFT, which in a few left the potential's cell as it was.", "In our tests the cohesive energies of 22 transition metals missed by 0.4 eV per atom on average, and a compound carries its elements' errors in proportion.", "The formation energy is relative to fcc Pd (ferromagnetic in r²SCAN+rVV10, unlike the real metal; the moments lower that metal by about 10 meV per Pd atom) and O₂ molecules.", "In our tests on compounds of Rh, Ir, Pd, Pt or Au with oxygen or a halogen, the gap in r²SCAN+rVV10 was typically 30 to 50% narrower than HSE06's, which may itself be too wide."], "caution": "Some of these results are doubtful; see the notes after them.", "values": {"formation_energy_eV_per_atom": -0.465, "energy_above_hull_meV_per_atom": 40, "cohesive_energy_eV_per_atom": 3.85, "band_gap_eV": 1.24, "gap_is_direct": false, "least_direct_gap_eV": 1.61, "density_g_per_cm3": 6.65, "volume_Å3_per_atom": 11.52, "magnetic_order": "none", "dimensions_of_bonding": 2, "is_polar": false, "nearest_neighbours_Å": {"Pd–O": 2.01}, "neighbours": {"Pd": "6 O at 2.01 Å [PdO₆ octahedron, angles 81 to 99°]", "O": "3 Pd at 2.01 Å"}, "shortest_distances_of_other_pairs_Å": {"Pd–Pd": 3.04}, "lowest_mixture_of_other_formulas": [{"formula": "Pd2O3", "space_group": "Cmmm", "share_of_atoms": 0.833, "formation_energy_eV_per_atom": -0.553, "structure_is_from": "OQMD"}, {"formula": "O2", "space_group": "C2/m", "share_of_atoms": 0.167, "formation_energy_eV_per_atom": -0.068, "structure_is_from": "the Materials Project"}], "energy_above_that_mixture_meV_per_atom": 7}, "measured": ["Measured on PdO2 (rutile, P42/mnm): density 7.44 g/cm³ (powder, pycnometric)."], "structure": {"cell": {"a": 3.06, "b": 5.251, "c": 8.598}, "sites": [["Pd", "4a", 0, 0, 0], ["O", "8f", 0, 0.1655, 0.3871]], "relaxed_in": "r²SCAN+rVV10", "before_relaxation": {"source": "a calculated one from the Alexandria database", "space_group": "C2/c", "cell": {"a": 3.102, "b": 5.373, "c": 10.582, "beta": 90.87}, "sites": [["Pd", "4a", 0, 0, 0], ["O", "8f", 0.0048, 0.3333, 0.093]]}}, "notes_on_the_results": {"notes": ["In a separate calculation of its elastic constants at 0 K, a strain lowered the structure's energy, so it came out mechanically unstable. These values are for it undistorted.", "The crystal's relaxation moved far from the starting structure.", "The crystal's relaxation began in space group C2/c with 6 atoms in the primitive cell, and ended within 0.03 Å of the higher symmetry of space group Cmce.", "Through its 6 O, Pd shares edges with 6 Pd.", "The strongest bonds, judged by their lengths, form layers, and the shortest contact between those is O–O at 2.81 Å.", "The crystal lies 40 meV per atom above another structure of this formula, one built by analogy with a form of PtO₂, in space group Pnnm. That structure has a formation energy of −0.506 eV per atom and 10.3 Å³ per atom, and is listed with 6 atoms in its primitive cell. On its own mesh of k-points, that structure's gap is 0.5 eV in r²SCAN+rVV10 (a full calculation, which looks between those k-points, may find it up to 1 eV narrower, or closed).", "No moments survive from a start with parallel spins.", "The band gap is indirect, from a point near k = (0.14, 0, 0) to a point near k = (0.32, 0.31, 0). The least direct gap lies at a point near k = (0, 0.52, 0). Here k is in the reciprocal axes of the conventional cell."]}, "run_times": {"relaxation_and_ground_state": ["The learned potential PET-MAD, first guess at the structure, which DFT may not use (6 atoms): 10 s on 4 vCPUs (Intel Xeon).", "r²SCAN+rVV10 single point (6 atoms, 128 k-points, spin-polarised): 12 s on 4 vCPUs (Intel Xeon).", "r²SCAN+rVV10 relaxation, 2 runs (6 atoms): 18 s (144 k-points, 5 steps) and 29 s (128 k-points, 11 steps) on 4 vCPUs (Intel Xeon).", "r²SCAN+rVV10 relaxation (6 atoms, 576 k-points, 2 steps): 11 s on 16 vCPUs (Intel Xeon).", "r²SCAN+rVV10 single point with band energies, 3 runs (6 atoms, 144 k-points): from 7 s (bands at 41 k-points) to 16 s (bands at 158 k-points) on 4 vCPUs (Intel Xeon), summing to 30 s.", "Together these used 9.5 vCPU-minutes."]}}